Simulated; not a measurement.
{"material": "amorphous Sr₀.₉Zn₀.₁O₀.₈₆N₀.₁ on monolayer WS₂", "family": "amorphous insulators on monolayer channels", "design": {"channel": "WS2", "host": "Sr", "guest": "Zn", "share": 0.1, "nitrogen": 0.1}, "what": "one periodic stack of amorphous Sr₀.₉Zn₀.₁O₀.₈₆N₀.₁ and monolayer WS₂, with two interfaces", "formula": "Sr53W12Zn6H8N6O54S24", "method": "A stack is periodic, with one perfect trigonal prismatic sheet of 12 formula units between the two faces of a film of the insulator. The film was melted and quenched alone by the learned potential PET-MAD, with every mass set to 25 u, and four hydrogens on each face, which extra anions balance (two H₂O in an oxide). Restraints kept it within 21 Å, the anions apart, and each hydrogen on an anion near its face. That potential, with D3's dispersion, laid the sheet on the film and set the stack's height. Then r²SCAN+rVV10 relaxed its atoms for up to about eight steps at Γ, and r²SCAN at one other k-point lined up the sheet and the film's middle by the potentials at their atoms. The insulator's edges are medians over 6 cells of the glass alone, which PET-MAD quenched and r²SCAN relaxed. They are from PBE0 with 1/ε∞ of exact exchange, in one snapshot of PET-MAD's zero-point and 300 K vibrations. The sheet is cut from the 2H crystal, as r²SCAN+rVV10 relaxes that. Its edges are the free sheet's in HSE06, each moved as spin–orbit coupling moves r²SCAN's. The code is our DFT code, but for the crystal, the spin–orbit shifts and the glass's ε∞, which are VASP's.", "check_against_measurements": {"summary": "This method failed its check, against 20 barriers for holes by photoemission on MoS₂ and WS₂ of one or more layers. A change of insulator was 1.31 eV off (root mean square), where 0.5 was allowed and predicting no change gives 1.28. The values were 1.0 eV off, and the worst, one each of TiO₂ and ZnO, 2.5 eV. Three changes of channel on silica were 0.95 eV off, against 0.57. Six conduction edges by internal photoemission were from 0.4 eV too low to 1.4 eV too high. These figures are from before hydrogen was tethered to the anions in the melt. The channel's gap, which the barrier for electrons subtracts, is unchecked, as are the density, the permittivity and the bonds.", "properties": {}}, "caveats": ["The barriers rest on the dipoles of the film's faces, which the potential and the assumed amount of hydrogen set, and the standard errors leave that out. The potential feels no long-range field, and nothing keeps a film unpolarised. So a stack's barriers are for the film's middle, between faces whose own can differ by 2 eV. An insulator that is grown on a sheet may meet it quite differently, and its screening of the sheet's gap isn't included.", "A stack has a gap if r²SCAN gives it over 0.3 eV at its one k-point. The others are averaged in, and the mean is unsound if they are the majority.", "By our own rule, a cell is partly crystallised if its cations' strongest Bragg peak is over half a perfect crystal's. Glassy ones have 0.15 to 0.4 of it, and some lie between.", "The hybrid's gaps of these glasses can miss those of real films by about 2 eV either way. Silica's is 9.9 eV against a measured 8.9 (Afanas'ev and Stesmans, 2000).", "The quick quench leaves defects in some films, such as molecules of water, or silicon with under four anions."], "this_stack": {"electron_barrier_ev": null, "hole_barrier_ev": null, "r2scan_gap_at_one_k_point_ev": 0.033}, "mean_of_all_stacks": {"electron_barrier_ev": null, "hole_barrier_ev": null, "percent_with_a_gap": 6.25}, "partly_crystallised": false, "strongest_bragg_peak_of_the_cations": 0.192, "closest_pair_across_without_hydrogen": {"atoms": "S–Sr", "angstrom": 2.99}, "hydrogens_on_no_anion": 0, "quench_ps": 14.7, "structure_from_learned_potential": {"lattice_angstrom": [[10.97, 0.0, 0.0], [-5.485, 9.5, 0.0], [0.0, 0.0, 28.359]], "sites_fractional": [["W", 0.1531, 0.627, 0.0598], ["S", 0.8204, 0.2944, 0.0038], ["S", 0.8196, 0.2944, 0.1138], ["W", 0.318, 0.9587, 0.0593], ["S", 0.9864, 0.628, 0.0047], ["S", 0.9854, 0.6253, 0.1147], ["W", 0.1511, 0.1256, 0.0596], ["S", 0.8211, 0.7936, 0.0072], ["S", 0.8202, 0.7941, 0.1162], ["W", 0.319, 0.4612, 0.06], ["S", 0.9851, 0.1267, 0.0043], ["S", 0.987, 0.129, 0.1153], ["W", 0.4841, 0.7925, 0.0607], ["S", 0.1533, 0.4609, 0.0043], ["S", 0.1524, 0.4603, 0.1152], ["W", 0.4868, 0.2941, 0.059], ["S", 0.1511, 0.9587, 0.0047], ["S", 0.1539, 0.9614, 0.1153], ["W", 0.652, 0.6264, 0.0612], ["S", 0.3184, 0.2938, 0.0048], ["S", 0.3187, 0.2931, 0.114], ["W", 0.8212, 0.9614, 0.0608], ["S", 0.486, 0.6276, 0.0061], ["S", 0.4851, 0.6265, 0.116], ["W", 0.6533, 0.1274, 0.0589], ["S", 0.3196, 0.7927, 0.0044], ["S", 0.3178, 0.7941, 0.1153], ["W", 0.8185, 0.4606, 0.0592], ["S", 0.4851, 0.1259, 0.0039], ["S", 0.4867, 0.1255, 0.1126], ["W", 0.9873, 0.7937, 0.0607], ["S", 0.6524, 0.4623, 0.0043], ["S", 0.6522, 0.4591, 0.1154], ["W", 0.987, 0.2941, 0.0595], ["S", 0.6521, 0.957, 0.006], ["S", 0.6525, 0.961, 0.1149], ["O", 0.1922, 0.9474, 0.3151], ["O", 0.0353, 0.7608, 0.2256], ["Sr", 0.4831, 0.9027, 0.7331], ["O", 0.4954, 0.9091, 0.448], ["O", 0.2607, 0.1707, 0.6999], ["Sr", 0.7349, 0.1299, 0.212], ["O", 0.0731, 0.839, 0.7515], ["Sr", 0.1016, 0.8446, 0.5674], ["Sr", 0.9665, 0.5914, 0.4523], ["Sr", 0.1748, 0.7016, 0.772], ["O", 0.7335, 0.7693, 0.4787], ["Sr", 0.2037, 0.4332, 0.2441], ["Sr", 0.2885, 0.2148, 0.5354], ["O", 0.43, 0.1325, 0.4884], ["Sr", 0.5122, 0.2894, 0.6716], ["Sr", 0.6716, 0.7302, 0.915], ["Sr", 0.9404, 0.819, 0.3009], ["O", 0.9757, 0.8552, 0.6408], ["N", 0.7786, 0.6038, 0.8667], ["O", 0.4548, 0.0172, 0.2243], ["O", 0.5886, 0.3696, 0.7512], ["Sr", 0.7984, 0.4169, 0.5731], ["Sr", 0.7159, 0.6696, 0.3998], ["Sr", 0.3873, 0.6872, 0.396], ["Zn", 0.7123, 0.3932, 0.3757], ["O", 0.138, 0.6105, 0.3954], ["Sr", 0.1104, 0.3719, 0.4222], ["Sr", 0.4337, 0.7834, 0.6293], ["Sr", 0.2524, 0.8005, 0.2688], ["Sr", 0.9171, 0.4752, 0.8583], ["O", 0.7287, 0.2251, 0.3776], ["O", 0.7223, 0.049, 0.2907], ["O", 0.5147, 0.6685, 0.5687], ["O", 0.0874, 0.2581, 0.343], ["N", 0.5792, 0.2073, 0.8847], ["Sr", 0.9621, 0.8191, 0.8325], ["O", 0.9571, 0.4806, 0.7712], ["O", 0.8514, 0.9446, 0.8834], ["O", 0.0402, 0.0505, 0.5409], ["Sr", 0.6279, 0.2129, 0.7973], ["O", 0.2741, 0.0713, 0.5992], ["Sr", 0.9594, 0.2136, 0.5267], ["Sr", 0.4922, 0.1001, 0.5776], ["O", 0.8983, 0.2494, 0.8544], ["O", 0.5464, 0.8561, 0.8748], ["Sr", 0.3077, 0.4086, 0.727], ["N", 0.4489, 0.6605, 0.7689], ["Zn", 0.3508, 0.9245, 0.4899], ["Sr", 0.1112, 0.1457, 0.6315], ["O", 0.0864, 0.5506, 0.2873], ["O", 0.2302, 0.3795, 0.582], ["N", 0.1596, 0.691, 0.8606], ["Sr", 0.7298, 0.0829, 0.9061], ["O", 0.5408, 0.6431, 0.3465], ["Sr", 0.6729, 0.208, 0.4634], ["O", 0.6882, 0.4423, 0.4471], ["O", 0.4954, 0.0349, 0.6593], ["O", 0.2864, 0.3217, 0.8167], ["Sr", 0.7163, 0.9074, 0.8083], ["Sr", 0.6132, 0.883, 0.5173], ["Sr", 0.2171, 0.9263, 0.6757], ["Sr", 0.3506, 0.6094, 0.8513], ["Sr", 0.0531, 0.4938, 0.6573], ["Sr", 0.5693, 0.7993, 0.2834], ["O", 0.7241, 0.7134, 0.2485], ["O", 0.5491, 0.3972, 0.5754], ["O", 0.9873, 0.0479, 0.792], ["Sr", 0.7235, 0.7218, 0.6218], ["Sr", 0.4138, 0.292, 0.4278], ["Sr", 0.4613, 0.244, 0.2038], ["Sr", 0.5697, 0.5206, 0.8079], ["O", 0.0411, 0.5916, 0.5808], ["N", 0.8411, 0.5784, 0.3476], ["O", 0.1973, 0.0359, 0.881], ["N", 0.6666, 0.8587, 0.6738], ["O", 0.7262, 0.1567, 0.5462], ["O", 0.7218, 0.0899, 0.7543], ["O", 0.5044, 0.2944, 0.3521], ["Sr", 0.056, 0.1629, 0.8661], ["O", 0.8719, 0.9031, 0.3709], ["O", 0.0078, 0.4273, 0.489], ["O", 0.4729, 0.523, 0.8926], ["O", 0.3635, 0.3382, 0.2536], ["Zn", 0.0131, 0.0927, 0.383], ["Sr", 0.9821, 0.9439, 0.4663], ["Sr", 0.2408, 0.0963, 0.7802], ["O", 0.7492, 0.7199, 0.7609], ["Sr", 0.8208, 0.552, 0.7267], ["Sr", 0.9088, 0.4999, 0.2246], ["Zn", 0.5856, 0.702, 0.7186], ["O", 0.9169, 0.1275, 0.4422], ["O", 0.7868, 0.3846, 0.6548], ["Sr", 0.2249, 0.5764, 0.5356], ["O", 0.0204, 0.2664, 0.6839], ["O", 0.5008, 0.5222, 0.6677], ["O", 0.9604, 0.3114, 0.2245], ["Sr", 0.4009, 0.2897, 0.8956], ["Sr", 0.7534, 0.1324, 0.6693], ["O", 0.3716, 0.6846, 0.2257], ["O", 0.4285, 0.869, 0.3383], ["O", 0.1428, 0.8299, 0.4762], ["Sr", 0.5674, 0.5445, 0.5064], ["Sr", 0.5909, 0.4856, 0.2936], ["O", 0.3775, 0.8535, 0.5507], ["Sr", 0.7038, 0.9929, 0.3849], ["Sr", 0.9192, 0.9241, 0.7179], ["Sr", 0.3772, 0.9413, 0.8728], ["O", 0.2465, 0.7144, 0.6867], ["Sr", 0.2531, 0.9101, 0.3921], ["Sr", 0.2568, 0.1882, 0.3206], ["Zn", 0.4271, 0.4788, 0.6035], ["O", 0.3979, 0.9982, 0.7913], ["Zn", 0.0166, 0.5868, 0.3435], ["Sr", 0.9061, 0.2844, 0.3107], ["Sr", 0.9622, 0.2582, 0.7693], ["O", 0.6717, 0.3159, 0.2457], ["O", 0.349, 0.4659, 0.4596], ["O", 0.1853, 0.1047, 0.4089], ["Sr", 0.5437, 0.1156, 0.3107], ["H", 0.0436, 0.8143, 0.1978], ["H", 0.4044, 0.6936, 0.1938], ["H", 0.4204, 0.9522, 0.1982], ["H", 0.7516, 0.7228, 0.2159], ["H", 0.7057, 0.518, 0.8856], ["H", 0.144, 0.6949, 0.8962], ["H", 0.1502, 0.9836, 0.9091], ["H", 0.6287, 0.2684, 0.9137]]}, "structure_after_r2scan": {"lattice_angstrom": [[10.97, 0.0, 0.0], [-5.485, 9.5, 0.0], [0.0, 0.0, 28.359]], "sites_fractional": [["W", 0.156, 0.6085, 0.0594], ["S", 0.8252, 0.2761, 0.0031], ["S", 0.8237, 0.2754, 0.1131], ["W", 0.3237, 0.9401, 0.0589], ["S", 0.9904, 0.6089, 0.0034], ["S", 0.9886, 0.6055, 0.1151], ["W", 0.1406, 0.098, 0.059], ["S", 0.8262, 0.7742, 0.0057], ["S", 0.8237, 0.7732, 0.1157], ["W", 0.3228, 0.4424, 0.0591], ["S", 0.9881, 0.1113, 0.0008], ["S", 0.9904, 0.1133, 0.1178], ["W", 0.4841, 0.772, 0.0603], ["S", 0.1571, 0.4417, 0.0035], ["S", 0.1567, 0.4409, 0.1149], ["W", 0.4977, 0.2788, 0.0581], ["S", 0.1561, 0.9379, 0.0034], ["S", 0.1588, 0.941, 0.1151], ["W", 0.6553, 0.6062, 0.0601], ["S", 0.3185, 0.2694, 0.005], ["S", 0.3193, 0.2693, 0.1117], ["W", 0.8369, 0.949, 0.0602], ["S", 0.4886, 0.6083, 0.0053], ["S", 0.488, 0.6066, 0.1152], ["W", 0.6569, 0.1082, 0.0581], ["S", 0.322, 0.7738, 0.0034], ["S", 0.3199, 0.775, 0.1153], ["W", 0.8221, 0.4435, 0.0586], ["S", 0.4897, 0.1069, 0.0031], ["S", 0.4919, 0.1081, 0.1128], ["W", 0.992, 0.7737, 0.0601], ["S", 0.6587, 0.4458, 0.0022], ["S", 0.6584, 0.4426, 0.1155], ["W", 0.9916, 0.2741, 0.059], ["S", 0.6591, 0.9366, 0.0059], ["S", 0.6597, 0.9419, 0.1141], ["O", 0.1879, 0.9533, 0.3146], ["O", 0.0291, 0.765, 0.2254], ["Sr", 0.4853, 0.9103, 0.7313], ["O", 0.4999, 0.9162, 0.4475], ["O", 0.261, 0.1755, 0.7013], ["Sr", 0.7271, 0.1374, 0.2123], ["O", 0.0688, 0.8423, 0.7527], ["Sr", 0.1095, 0.8552, 0.5671], ["Sr", 0.968, 0.6015, 0.4559], ["Sr", 0.1781, 0.7126, 0.7728], ["O", 0.7373, 0.7746, 0.4792], ["Sr", 0.1953, 0.4369, 0.2456], ["Sr", 0.293, 0.2259, 0.5358], ["O", 0.4367, 0.1431, 0.4894], ["Sr", 0.514, 0.2942, 0.6722], ["Sr", 0.6697, 0.7339, 0.9156], ["Sr", 0.935, 0.829, 0.2996], ["O", 0.9792, 0.864, 0.641], ["N", 0.7751, 0.6035, 0.8636], ["O", 0.4486, 0.0129, 0.2241], ["O", 0.5905, 0.3696, 0.7532], ["Sr", 0.8055, 0.4259, 0.574], ["Sr", 0.7172, 0.6763, 0.3989], ["Sr", 0.3837, 0.6956, 0.3956], ["Zn", 0.7103, 0.4007, 0.374], ["O", 0.1322, 0.6196, 0.3971], ["Sr", 0.1089, 0.38, 0.4231], ["Sr", 0.4355, 0.7931, 0.6277], ["Sr", 0.2465, 0.804, 0.2696], ["Sr", 0.9216, 0.4808, 0.8566], ["O", 0.7267, 0.2315, 0.3774], ["O", 0.7191, 0.056, 0.2906], ["O", 0.5205, 0.6772, 0.5697], ["O", 0.0884, 0.2677, 0.3439], ["N", 0.5603, 0.1984, 0.8884], ["Sr", 0.961, 0.8272, 0.8333], ["O", 0.9617, 0.4876, 0.7714], ["O", 0.8477, 0.9472, 0.8841], ["O", 0.0469, 0.0603, 0.5416], ["Sr", 0.6285, 0.2119, 0.7993], ["O", 0.2808, 0.0824, 0.6007], ["Sr", 0.9621, 0.2199, 0.5266], ["Sr", 0.4966, 0.1085, 0.5764], ["O", 0.8752, 0.2419, 0.8523], ["O", 0.5414, 0.856, 0.8759], ["Sr", 0.2988, 0.4078, 0.7244], ["N", 0.4536, 0.6665, 0.7679], ["Zn", 0.3554, 0.9331, 0.4892], ["Sr", 0.1126, 0.1508, 0.6308], ["O", 0.0855, 0.555, 0.2902], ["O", 0.2356, 0.3871, 0.5838], ["N", 0.1615, 0.6909, 0.8611], ["Sr", 0.7183, 0.0821, 0.9085], ["O", 0.5391, 0.6528, 0.3472], ["Sr", 0.6811, 0.2203, 0.4631], ["O", 0.6903, 0.4522, 0.4453], ["O", 0.5008, 0.0423, 0.6589], ["O", 0.2792, 0.3308, 0.8166], ["Sr", 0.7144, 0.9145, 0.8089], ["Sr", 0.6175, 0.8901, 0.5165], ["Sr", 0.2198, 0.936, 0.6759], ["Sr", 0.3472, 0.6079, 0.8523], ["Sr", 0.0586, 0.506, 0.6584], ["Sr", 0.5645, 0.8062, 0.2835], ["O", 0.7164, 0.7191, 0.2477], ["O", 0.5611, 0.4131, 0.5777], ["O", 0.9835, 0.0507, 0.7924], ["Sr", 0.7277, 0.7245, 0.6208], ["Sr", 0.4138, 0.2968, 0.4281], ["Sr", 0.4462, 0.2351, 0.2039], ["Sr", 0.5636, 0.5211, 0.8072], ["O", 0.0493, 0.6024, 0.5823], ["N", 0.8304, 0.5802, 0.3399], ["O", 0.188, 0.0378, 0.8787], ["N", 0.6692, 0.8646, 0.6734], ["O", 0.7311, 0.1648, 0.5478], ["O", 0.7217, 0.094, 0.7526], ["O", 0.5, 0.2999, 0.3517], ["Sr", 0.0459, 0.1669, 0.8657], ["O", 0.8699, 0.9104, 0.3711], ["O", 0.0061, 0.4337, 0.4907], ["O", 0.4739, 0.5244, 0.8934], ["O", 0.3545, 0.3381, 0.2523], ["Zn", 0.0114, 0.1004, 0.3835], ["Sr", 0.9848, 0.9523, 0.4667], ["Sr", 0.2405, 0.1025, 0.7816], ["O", 0.7421, 0.7234, 0.7601], ["Sr", 0.8195, 0.5535, 0.7276], ["Sr", 0.8965, 0.5084, 0.2328], ["Zn", 0.5851, 0.704, 0.7167], ["O", 0.9152, 0.1351, 0.4429], ["O", 0.7921, 0.393, 0.6565], ["Sr", 0.2302, 0.582, 0.5357], ["O", 0.0297, 0.2781, 0.685], ["O", 0.5059, 0.5283, 0.6697], ["O", 0.9512, 0.3224, 0.2245], ["Sr", 0.3897, 0.2892, 0.8965], ["Sr", 0.7594, 0.1452, 0.668], ["O", 0.3655, 0.686, 0.226], ["O", 0.4245, 0.8754, 0.3384], ["O", 0.1462, 0.8416, 0.4768], ["Sr", 0.5706, 0.5505, 0.5065], ["Sr", 0.5821, 0.4909, 0.2929], ["O", 0.3809, 0.8609, 0.5504], ["Sr", 0.7004, 0.9977, 0.3846], ["Sr", 0.9198, 0.9292, 0.7178], ["Sr", 0.3702, 0.9414, 0.873], ["O", 0.2537, 0.7263, 0.6885], ["Sr", 0.2482, 0.9163, 0.3918], ["Sr", 0.2545, 0.1944, 0.3213], ["Zn", 0.432, 0.4874, 0.6045], ["O", 0.3939, 0.9962, 0.791], ["Zn", 0.0096, 0.594, 0.3453], ["Sr", 0.9038, 0.2884, 0.3121], ["Sr", 0.9619, 0.2627, 0.7686], ["O", 0.657, 0.3129, 0.2449], ["O", 0.3437, 0.4659, 0.463], ["O", 0.184, 0.11, 0.4089], ["Sr", 0.5401, 0.1218, 0.3109], ["H", 0.0405, 0.8188, 0.1974], ["H", 0.4071, 0.6917, 0.1957], ["H", 0.4188, 0.9427, 0.1996], ["H", 0.746, 0.7298, 0.2153], ["H", 0.7031, 0.5238, 0.8849], ["H", 0.1483, 0.6924, 0.8972], ["H", 0.1445, 0.9889, 0.9077], ["H", 0.6352, 0.2855, 0.9065]]}, "definitions": "The barrier for holes is the channel's valence edge less the insulator's, and that for electrons is the insulator's conduction edge less the channel's. By our own rule, the glass's valence edge passes over one filled level for every 20 anions, which in oxides usually puts it 0.2 to 0.7 eV under the highest, and with nitrogen can put it further. Its conduction edge passes over up to as many empty levels that are spread over fewer than ten atoms.", "notes_on_the_results": {"why_null": "Most of this design's stacks have no gap, so charge can cross their interfaces and pin the line-up. The mean barriers are left null, as are those of each stack with no gap."}, "run_times": ["r²SCAN and HSE06 on the channel in our DFT code, 2 runs (3 to 12 atoms): 22 to 28 s each on 16 vCPUs (AMD EPYC, Intel Xeon).", "melt, quench and vibrations of the glass with PET-MAD, 6 runs (104 atoms): 2,010 to 2,328 s each on 4 vCPUs (AMD EPYC).", "r²SCAN relaxation of the glass in our DFT code, 6 runs (104 atoms): 210 to 1,118 s each on 16 vCPUs (AMD EPYC, Intel Xeon).", "levels of the glass in our DFT code, once with HSE06 and twice with dielectric-dependent PBE0, 6 runs (104 atoms): 412 to 640 s each on 16 vCPUs (AMD EPYC, Intel Xeon).", "melt and quench of the film with PET-MAD, 16 runs (127 atoms): 1,657 to 3,925 s each on 4 vCPUs (AMD EPYC).", "relaxation of the sheet on the film with PET-MAD and D3, 16 runs (163 atoms): 245 to 634 s each on 4 vCPUs (AMD EPYC).", "r²SCAN+rVV10 relaxation of the stack in our DFT code, 16 runs (163 atoms): 104 to 286 s each on 16 vCPUs (AMD EPYC, Intel Xeon)."]}